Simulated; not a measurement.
{"material": "amorphous Ge₂₄Se₆₅S₁₁", "family": "selector and phase-change alloys", "design": {"base": "Se", "second": "Ge", "second_percent": 24, "third": "S", "third_percent": 11, "fourth": null, "fourth_percent": 0}, "nominal_atomic_percent": {"Ge": 24.0, "S": 11.0, "Se": 65.0}, "method": "One cell of this glass, which learned potentials quenched from the melt and DFT then relaxed. One cell's values scatter about the glass's. The melts were cooled under a load, which was chosen to bring six trial glasses near their measured densities. So fast a quench leaves more disorder than a real glass has, and the composition may really crystallise or unmix. VASP then calculated the cells in r²SCAN+rVV10 at one k-point, without spin. A cell counts as relaxed if no force is over 0.15 eV/Å. A learned potential proposes how the ions follow a strain or a field, and directions in which it slides are pinned. That can leave one cell's modulus a fifth too high. The moduli are Voigt's averages, an upper bound. Neighbours are counted within 0.4 Å of the sum of their covalent radii but not across four-membered rings, and their means are over the atoms. The mean bond length averages each kind of bond's median. The formation energy is from the elements' crystals and molecules, whose runs had their own cutoff and k-meshes, with no correction. The electrons' responses are plain r²SCAN's. The spectrum is of independent electrons on a finer mesh, with the empty bands raised by HSE06's shift. Tauc's line is fitted where α is 100,000 to 400,000 per cm. The index is at 1550 nm, from that spectrum alone. The index leaves out the defects' absorption, below the Tauc gap or under 0.25 eV in r²SCAN. A nearly gapless cell's index can be a fifth from the others'.", "check_against_measurements": {"summary": "Against measurements on chalcogenide films and glasses, this method's mean error, and its root-mean-square error in a change, were: density 3% low and 4% (32 cases, and 1 with no value); Young's modulus 14% low and 20% (32 cases); index 7% high and 11% (18 cases); dielectric constant κ 4% high and 24% (8 cases, and 2 with no value); Tauc gap 22% low and 29% (27 cases). Over amorphous materials of all sorts, they were 1% high and 2% for 50 bond lengths, and 1% high and 13% for 53 coordination numbers. Between like materials the Tauc gap did no better than predicting no change. There were too few cases to judge dielectric constant κ. No formation energy or thermal conductivity was compared.", "properties": {"density": {"bar": "met", "least_change_taken_as_resolved": "10%"}, "Young's modulus": {"bar": "missed, with an error in a change of 20%, against a bar of 13% and 44% for predicting no change", "least_change_taken_as_resolved": "22%"}, "refractive index": {"bar": "missed, with an error in a change of 11%, against a bar of 3.5% and 22% for predicting no change", "least_change_taken_as_resolved": "13%"}, "mean bond length": {"bar": "missed, with an error in a change of 2.7% among films, against a bar of 2% and 22% for predicting no change", "least_change_taken_as_resolved": "4%"}, "mean coordination number": {"bar": "missed, with an error in a change of 13% (15% among films), against a bar of 10% and 69% for predicting no change", "least_change_taken_as_resolved": "17%"}}, "failed": {"Tauc gap, between like materials": "an error in a change of 29%, against a bar of 9% and 24% for predicting no change"}}, "atoms_in_the_cell": {"Ge": 24, "S": 11, "Se": 65}, "density_g_per_cm3": 3.965, "youngs_modulus_gpa": 12.78, "mean_coordination": 2.48, "mean_bond_length_angstrom": 2.35, "formation_energy_ev_per_atom": -0.144, "bulk_modulus_gpa": 10.355, "shear_modulus_gpa": 4.937, "failures": [], "structure_from_the_learned_potential": {"cubic_cell_side_angstrom": 14.462, "positions_angstrom": {"Ge": [[13.757, 7.395, 8.955], [11.135, 1.314, 4.605], [12.922, 4.521, 9.902], [6.076, 13.823, 8.638], [11.398, 10.029, 9.118], [11.909, 12.096, 11.174], [9.288, 3.867, 13.379], [2.118, 10.379, 8.323], [3.635, 1.555, 7.598], [0.938, 11.567, 2.562], [0.993, 0.55, 2.232], [3.158, 8.019, 12.866], [3.664, 1.966, 2.552], [3.342, 8.637, 5.249], [8.007, 5.752, 5.1], [8.229, 7.034, 13.01], [4.675, 1.596, 13.63], [5.012, 3.829, 5.311], [3.731, 0.823, 10.849], [6.368, 9.348, 13.752], [9.594, 14.39, 6.778], [8.14, 1.351, 0.299], [13.532, 13.269, 14.115], [11.446, 4.783, 5.234]], "S": [[2.28, 1.62, 9.359], [9.177, 9.752, 8.794], [1.395, 5.433, 4.681], [13.528, 3.145, 11.558], [1.077, 13.53, 7.058], [5.789, 1.552, 8.192], [9.158, 1.733, 5.535], [11.534, 12.257, 8.988], [3.118, 14.371, 1.808], [12.136, 9.857, 11.237], [3.284, 3.566, 6.693]], "Se": [[9.606, 4.625, 3.747], [5.486, 1.835, 4.09], [12.347, 10.181, 2.156], [12.358, 6.678, 10.746], [2.858, 5.469, 10.376], [12.627, 8.861, 7.462], [0.302, 4.481, 12.841], [5.4, 2.397, 11.513], [10.671, 10.644, 3.723], [9.151, 7.637, 6.103], [12.853, 2.905, 5.008], [2.495, 6.646, 0.266], [6.166, 12.718, 6.512], [0.767, 11.704, 0.188], [11.389, 12.245, 0.073], [8.478, 12.34, 6.353], [13.741, 13.469, 11.755], [1.384, 8.436, 9.536], [1.512, 2.543, 3.393], [4.501, 13.127, 10.222], [6.843, 4.461, 6.692], [14.288, 6.053, 3.214], [12.632, 6.797, 4.654], [10.58, 5.078, 7.469], [3.317, 11.289, 2.871], [9.644, 1.598, 12.89], [8.891, 7.621, 8.507], [9.345, 0.712, 9.039], [14.453, 13.431, 3.646], [6.409, 7.14, 0.106], [4.15, 3.342, 0.688], [0.768, 8.262, 0.352], [8.229, 5.122, 11.644], [6.208, 14.462, 0.001], [8.95, 0.025, 2.075], [2.198, 10.6, 5.979], [11.743, 13.877, 5.917], [9.119, 8.975, 3.097], [1.11, 12.458, 8.968], [2.431, 3.922, 12.07], [8.031, 13.469, 9.912], [10.126, 12.746, 12.596], [7.83, 3.657, 0.773], [4.41, 5.639, 3.865], [1.7, 7.07, 6.088], [2.751, 0.368, 12.933], [6.607, 6.253, 3.245], [4.155, 10.093, 13.461], [3.099, 14.066, 6.309], [14.065, 1.025, 0.375], [5.551, 8.56, 6.112], [11.294, 3.251, 8.73], [4.519, 6.818, 11.343], [7.22, 10.27, 2.698], [4.917, 8.13, 8.322], [11.288, 5.092, 13.756], [14.452, 5.241, 8.219], [0.916, 8.676, 12.416], [7.568, 11.005, 0.518], [4.328, 10.203, 9.245], [3.421, 8.942, 2.88], [14.217, 9.747, 3.531], [11.066, 1.029, 2.257], [10.197, 7.07, 14.401], [7.71, 9.007, 11.81]]}}, "structure_relaxed_by_dft": {"cubic_cell_side_angstrom": 14.466, "positions_angstrom": {"Ge": [[13.754, 7.391, 8.955], [11.224, 1.282, 4.619], [12.952, 4.516, 9.974], [6.082, 13.818, 8.642], [11.315, 10.016, 9.05], [11.863, 12.067, 11.133], [9.377, 3.859, 13.396], [2.104, 10.383, 8.3], [3.7, 1.566, 7.631], [0.731, 11.528, 2.617], [1.022, 0.529, 2.192], [3.133, 8.077, 12.812], [3.713, 1.921, 2.54], [3.305, 8.611, 5.297], [8.072, 5.657, 4.996], [8.186, 6.987, 12.974], [4.751, 1.567, 13.671], [5.058, 3.802, 5.295], [3.779, 0.825, 10.875], [6.354, 9.342, 13.63], [9.657, 14.413, 6.809], [8.229, 1.334, 0.326], [13.465, 13.235, 14.094], [11.509, 4.737, 5.297]], "S": [[2.327, 1.655, 9.387], [9.109, 9.771, 8.548], [1.509, 5.396, 4.776], [13.569, 3.203, 11.689], [1.137, 13.573, 7.074], [5.852, 1.564, 8.256], [9.222, 1.722, 5.509], [11.529, 12.251, 8.931], [3.153, 14.328, 1.795], [11.943, 9.813, 11.202], [3.352, 3.58, 6.724]], "Se": [[9.742, 4.585, 3.693], [5.511, 1.783, 4.103], [11.956, 10.132, 2.36], [12.391, 6.687, 10.779], [2.852, 5.444, 10.359], [12.57, 8.813, 7.44], [0.384, 4.557, 12.907], [5.48, 2.361, 11.548], [10.403, 11.125, 3.911], [9.468, 7.381, 5.971], [12.941, 2.887, 5.034], [2.496, 6.65, 0.182], [6.199, 12.858, 6.452], [0.644, 11.651, 0.25], [11.349, 12.133, 14.437], [8.5, 12.379, 6.391], [13.77, 13.337, 11.741], [1.367, 8.455, 9.543], [1.552, 2.554, 3.305], [4.491, 13.12, 10.232], [6.933, 4.405, 6.629], [14.426, 6.103, 3.337], [12.732, 6.754, 4.777], [10.6, 4.974, 7.521], [3.1, 11.109, 2.817], [9.722, 1.581, 12.903], [8.83, 7.644, 8.271], [9.318, 0.724, 9.048], [0.003, 13.5, 3.698], [6.339, 7.143, 0.025], [4.235, 3.329, 0.705], [0.838, 8.349, 0.39], [8.265, 5.058, 11.641], [6.291, 14.437, 0.031], [9.009, 14.427, 2.086], [2.125, 10.588, 5.955], [11.846, 13.914, 6.016], [8.54, 9.713, 3.648], [1.134, 12.478, 8.972], [2.487, 3.936, 12.102], [8.042, 13.427, 9.889], [10.1, 12.788, 12.545], [7.916, 3.644, 0.789], [4.469, 5.611, 3.84], [1.902, 6.924, 6.297], [2.815, 0.355, 12.974], [6.663, 6.201, 3.173], [4.167, 10.154, 13.44], [3.166, 14.092, 6.323], [14.087, 0.987, 0.323], [5.562, 8.616, 6.039], [11.335, 3.18, 8.848], [4.477, 6.888, 11.246], [7.024, 11.024, 2.428], [4.905, 8.134, 8.248], [11.311, 5.189, 13.803], [14.405, 5.22, 8.212], [0.855, 8.69, 12.43], [7.793, 10.912, 0.221], [4.352, 10.233, 9.151], [3.126, 8.763, 2.922], [13.892, 9.794, 3.627], [11.179, 0.841, 2.279], [10.001, 6.98, 0.097], [7.686, 8.926, 11.673]]}}, "run_times": ["melt and quench on a learned NEP in LAMMPS, and an anneal on PET-MAD-S 1.6, 6 runs (100 atoms): 773 to 1,845 s each on 4 vCPUs (AMD EPYC, Intel Xeon).", "r²SCAN+rVV10 relaxation in VASP, 6 runs (100 atoms): 464 to 2,314 s each on 16 vCPUs (AMD EPYC).", "r²SCAN response to a field in VASP, 4 runs (100 atoms): 1,613 to 2,755 s each on 16 vCPUs (AMD EPYC).", "r²SCAN+rVV10 force constants in VASP, 4 runs (100 atoms): 794 to 1,029 s each on 16 vCPUs (AMD EPYC).", "r²SCAN+rVV10 elastic constants in VASP, 6 runs (100 atoms): 873 to 2,203 s each on 16 vCPUs (AMD EPYC, Intel Xeon).", "HSE06 levels in VASP, 4 runs (100 atoms): 265 to 1,683 s each on 16 vCPUs (AMD EPYC).", "r²SCAN optical spectrum in VASP, 4 runs (100 atoms): 513 to 1,118 s each on 16 vCPUs (AMD EPYC)."]}